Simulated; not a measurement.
{"formula": "LaAsO4", "space_group": "P2_1/c", "property": "electric field gradients and quadrupole couplings", "method": {"name": "r²SCAN", "program": "dft", "known_error": "In our tests on 74 crystals, 83 quadrupole couplings of various elements lay typically 10% from the measured ones, and within 25% four times in five, though small ones can be far off."}, "notes": ["The gradients are for atoms at rest. Vzz is the tensor's principal value of largest size. A coupling is the size of eQVzz/h, for the isotope's tabulated quadrupole moment Q (Stone, IAEA, INDC(NDS)-0833, 2021). A site's number counts its element's sites in the structure's order.", "The remaining notes are on the crystal's structure and ground state.", "The gap in r²SCAN is typically 20 to 30% too narrow, by our tests."], "structure": {"cell": {"a": 6.777, "b": 7.234, "c": 8.448, "beta": 126.32}, "sites": [["La", "4e", 0.1829, 0.1544, 0.2823], ["As", "4e", 0.3094, 0.6632, 0.1958], ["O", "4e", 0.1067, 0.6597, 0.6103], ["O", "4e", 0.1791, 0.0019, 0.7471], ["O", "4e", 0.3416, 0.6086, 0.0174], ["O", "4e", 0.3986, 0.2142, 0.1195]], "relaxed_in": "r²SCAN", "starting_structure": "a calculated one from the Materials Project"}, "values": {"sites": {"La": {"Vzz_1e21_V_per_m2": 11.9, "asymmetry": 0.41, "isotope": "139La", "quadrupole_coupling_size_MHz": 59.1, "highest_NQR_line_MHz": 12.4}, "As": {"Vzz_1e21_V_per_m2": -3.53, "asymmetry": 0.45, "Vzz_axis": "at 34° to its shortest bond (to O)", "isotope": "75As", "quadrupole_coupling_size_MHz": 26.5, "highest_NQR_line_MHz": 13.7}, "O1": {"Vzz_1e21_V_per_m2": 11.5, "asymmetry": 0.12, "isotope": "17O", "quadrupole_coupling_size_MHz": 7.1, "highest_NQR_line_MHz": 2.12}, "O2": {"Vzz_1e21_V_per_m2": 12.4, "asymmetry": 0.14, "isotope": "17O", "quadrupole_coupling_size_MHz": 7.66, "highest_NQR_line_MHz": 2.29}, "O3": {"Vzz_1e21_V_per_m2": 11.5, "asymmetry": 0.08, "isotope": "17O", "quadrupole_coupling_size_MHz": 7.09, "highest_NQR_line_MHz": 2.13}, "O4": {"Vzz_1e21_V_per_m2": 12.4, "asymmetry": 0.11, "isotope": "17O", "quadrupole_coupling_size_MHz": 7.71, "highest_NQR_line_MHz": 2.31}}}, "ground_state": {"method": "r²SCAN", "program": "dft", "energy_above_hull_meV_per_atom": 0, "magnetic_order": "none"}, "notes_on_the_results": {"notes": ["By Löwdin's projections, As's p orbital along the axis of Vzz holds 0.67 electrons, and the two across it 0.67 each on average. These counts move charge from anions to cations, so they compare only between sites with like neighbours, and to about 0.03 electron. In our tests an imbalance of under 0.2 electron followed the gradient poorly."]}, "run_times": {"this_property": ["r²SCAN single point with electric field gradients (24 atoms, 126 k-points): 13 s on 16 vCPUs (AMD EPYC).", "r²SCAN single point (24 atoms, 126 k-points): 19 s on 16 vCPUs (AMD EPYC).", "Together these used 8.5 vCPU-minutes."]}}